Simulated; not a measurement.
{"formula": "Sc4P3", "space_group": "R-3m", "property": "optical response and colour of a metal", "method": {"name": "r²SCAN", "program": "dft", "known_error": "In our tests on 21 metals, its reflectance near 633 nm missed the measured one by 4 percentage points in the median, but by 19 to 28 in copper, TiN and AuAl₂, and in an earlier test by 38 in VN."}, "notes": ["The spectrum is that of independent particles, without local fields or spin–orbit coupling. The free electrons' damping isn't calculated, but taken as 0.1 eV. The transitions between bands are smeared by 0.1 eV, and their lifetimes, which would smooth peaks and dips, are left out.", "A reflectance is a flat surface's at normal incidence, and the colour is that of its mirror reflection in daylight. They and ε are means over polarisations. The film is free-standing and has that mean ε, and the sunlight is AM1.5G. The sphere is far smaller than the wavelength, and a value for a range is a mean over photon energy. The dip is the lowest clear local minimum from 390 to 750 nm, and its place is only rough.", "The lowest plasmon is taken as the first energy at which ε₁ rises through zero with an ε₂ under 2, or under 5 if that zero is sharp. The strongest peak of energy loss can lie far higher. Over 8 eV ε₁ often grazes zero, so the plasmon can be many eV wide, and another zero could have counted. Its energy hasn't been tested against measurement.", "The remaining notes are on the crystal's structure and ground state.", "Another structure of this formula, one from OQMD in space group I-43d, lies 29 meV per atom below the crystal."], "values": {"unscreened_plasma_energy_of_free_electrons_eV": 2.44, "least_unscreened_plasma_energy_over_polarisations_eV": 0.99, "polarisation_of_plasmon_and_onset": "across c", "lowest_plasmon_eV": 16.85, "interband_onset_eV": null, "reflectance_percent": {"450 nm": 39, "550 nm": 33, "633 nm": 33, "650 nm": 43}, "permittivity_at_633_nm": {"ε1": 1.4, "ε2": 7.0}, "dip_in_reflectance": {"wavelength_nm": 610, "reflectance_percent": 26}, "interband_ε2": {"0.5 eV": 19, "0.75 eV": 27, "1 eV": 30, "1.25 eV": 21, "1.5 eV": 17, "2 eV": 6.3, "3 eV": 11, "5 eV": 8.4}, "colour_CIELAB": {"L*": 63, "a*": 0, "b*": -8, "C*": 8}, "sunlight_absorbed_by_an_opaque_piece_percent": 55, "daylight_through_a_10_nm_film_percent": 47, "width_of_hyperbolic_range_eV": 0.09, "absorption_of_a_small_sphere_in_water_um2_per_um3": {"400 to 700 nm": 16, "700 to 1350 nm": 7.0}, "mean_interband_ε2_from_800_to_2500_nm": 24}, "structure": {"cell": {"a": 3.752, "c": 34.983}, "sites": [["Sc", "6c", 0, 0, 0.1267], ["Sc", "6c", 0, 0, 0.3756], ["P", "3a", 0, 0, 0], ["P", "6c", 0, 0, 0.2455]], "relaxed_in": "r²SCAN", "starting_structure": "a calculated one from the Alexandria database"}, "ground_state": {"method": "r²SCAN", "program": "dft", "energy_above_hull_meV_per_atom": 72, "magnetic_order": "none"}, "notes_on_the_results": {"notes": ["The free electrons' plasma energy is 2.44 eV (2.9 across c and 1.0 along c). The plasmon is given for light polarised across c, where the crystal conducts best. That polarisation's ε₁ first rises through zero at 0.55 eV, but with an ε₂ of 16 that is too damped to count as a plasmon. The lowest zero that is sharp, or has little loss, is the plasmon at 16.85 eV. By axis, the lowest plasmons are: none under 8 eV (a zero at 0.55 eV is too damped) across c and 1.97 eV along c.", "Up to 8 eV, the mean ε₂ of the transitions between bands has local peaks of 33 at 0.9 eV, 12 at 3.1 eV and 5.8 at 7.6 eV. For light polarised across c, the ε₂ of the transitions between bands is already over 1 at 0.3 eV, the lowest energy that is looked at, so no onset is given. A clear window, in which it stays under 1 just above the plasmon, is looked for only where the plasmon lies under 5 eV.", "At 633 nm, by axis, ε is 2.3 + 9.3i across c and −0.39 + 2.4i along c. Depending on the polarisation, it reflects 37% across c and 26% along c, a contrast of 11 points.", "Between 0.5 and 5 eV, a small sphere of it in water absorbs with its most prominent peak at 1.90 eV, where its cross-section for each volume is 32 μm² per μm³ and ε is −2.9 + 3.0i for the polarisation that absorbs most. By 5 eV that cross-section has risen further, to 50. The sphere's plasmon needs ε₁ near −3.5 and a small ε₂.", "From 0.3 eV, the lowest energy that is looked at, to 0.39 eV the crystal is hyperbolic: ε₁ is negative for one polarisation and positive for another, and in both larger in size than ε₂. The loss matters least at 0.30 eV, where ε is −54 + 36i across c and 50 + 27i along c. Its upper end is set by the negative ε₁, and just beyond it ε is −22 + 22i across c."]}, "run_times": {"this_property": ["r²SCAN single point with independent-particle optics (7 atoms, 432 k-points, 92 bands, k·p interpolation between the k-points): 43 s on 4 vCPUs (AMD EPYC)."]}}